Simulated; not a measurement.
{"formula": "HfRh3H", "space_group": "Pm-3m", "property": "relaxed structure and formation energy", "method": {"name": "r²SCAN", "program": "dft", "known_error": "On compounds other than oxides and halides in our tests, it missed measured formation enthalpies by 0.06 eV per atom and volumes by 1.6% on average. Its competing phases and elements may have used any of our builds. Put on one zero, their energies agreed within 0.13 meV per atom in nine of ten, but about one magnetic run in fifty ended in another state."}, "notes": ["A learned potential took the relaxation's first steps, and DFT finished it. No distortion of lower symmetry was looked for, except any that an order of spins or orbitals brings, so the crystal may be unstable against one.", "The values with spin–orbit coupling rest on a further run, with no atom moved. All the others leave it out.", "The hull is built from a list of measured and predicted phases of these elements, in the same method. Most of those were relaxed by a learned potential and then loosely by DFT, which in a few left the potential's cell as it was.", "In our tests the cohesive energies of 22 transition metals missed by 0.4 eV per atom on average, and a compound carries its elements' errors in proportion.", "The states at the Fermi level are averaged over about 0.1 eV.", "The formation energy leaves out zero-point energy, which matters with so much hydrogen.", "The formation energy is relative to hcp Hf, fcc Rh and H₂ molecules.", "Our list of phases has no other structure of this formula, so none was compared."], "structure": {"cell": {"a": 3.958}, "sites": [["Hf", "1a", 0, 0, 0], ["Rh", "3c", 0, 0.5, 0.5], ["H", "1b", 0.5, 0.5, 0.5]], "relaxed_in": "r²SCAN", "before_relaxation": {"source": "a calculated one, made by putting other elements into a structure from the Materials Project or the Crystallography Open Database and relaxing it with the learned potential PET-OMat", "space_group": "Pm-3m", "cell": {"a": 3.984}, "sites": [["Hf", "1a", 0, 0, 0], ["Rh", "3c", 0, 0.5, 0.5], ["H", "1b", 0.5, 0.5, 0.5]]}}, "values": {"formation_energy_eV_per_atom": -0.707, "energy_above_hull_meV_per_atom": 0, "cohesive_energy_eV_per_atom": 5.71, "band_gap_eV": 0.0, "states_at_fermi_level_per_eV_per_atom": 0.43, "unenhanced_sommerfeld_coefficient_mJ_per_K2_per_mol_of_atoms": 1.02, "density_g_per_cm3": 13.07, "volume_Å3_per_atom": 12.4, "magnetic_order": "none", "formation_energy_with_spin_orbit_eV_per_atom": -0.705, "band_gap_with_spin_orbit_eV": 0.0, "states_at_fermi_level_with_spin_orbit_per_eV_per_atom": 0.43, "dimensions_of_bonding": 3, "is_polar": false, "nearest_neighbours_Å": {"Rh–H": 1.98, "Hf–Rh": 2.8}, "neighbours": {"Hf": "12 Rh at 2.80 Å [cuboctahedron]", "Rh": "2 H at 1.98 Å (180° apart), 4 Hf at 2.80 Å and 8 Rh at 2.80 Å", "H": "6 Rh at 1.98 Å [HRh₆ octahedron]"}, "shortest_distances_of_other_pairs_Å": {"Hf–Hf": 3.96}, "lowest_mixture_of_other_formulas": [{"formula": "Hf3Rh9H2", "space_group": "P-3m1", "share_of_atoms": 0.933, "formation_energy_eV_per_atom": -0.733, "structure_is_by_analogy": true}, {"formula": "H2", "share_of_atoms": 0.067}], "energy_above_that_mixture_meV_per_atom": -22}, "notes_on_the_results": {"notes": ["The relaxed crystal is itself among the listed phases, one from OQMD.", "No lower state came from starting with parallel spins. The first, coarse run had moments, which died in the relaxation."]}, "run_times": {"relaxation_and_ground_state": ["The learned potential PET-MAD, first guess at the structure, which DFT may not use (5 atoms): 22 s on 4 vCPUs (Intel Xeon).", "r²SCAN single point, 5 runs (5 atoms): from 6 s (500 k-points, light settings) to 12 s (1,458 k-points) on 4 vCPUs (Intel Xeon), summing to 42 s.", "r²SCAN relaxation, 2 runs (5 atoms, 686 k-points, spin-polarised, 4 steps): 20 to 26 s each on 4 vCPUs (Intel Xeon).", "r²SCAN single point with band energies (5 atoms, 686 k-points, bands at 140 k-points): 7 s on 4 vCPUs (Intel Xeon).", "r²SCAN single point with density of states (5 atoms, 500 k-points, 4,000-point k-mesh for the density of states): 7 s on 4 vCPUs (Intel Xeon).", "r²SCAN+SOC single point with density of states (5 atoms, 500 k-points, 4,000-point k-mesh for the density of states): 15 s on 16 vCPUs (Intel Xeon).", "Together these used 12 vCPU-minutes."]}}